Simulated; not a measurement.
{"formula": "BaS", "space_group": "Fm-3m", "property": "the electronic and static permittivities, Born charges and optical vibrations at Γ", "method": {"name": "the dielectric response, starting from the crystal as relaxed in r²SCAN+D3", "program": "our DFT code", "run_in": "r²SCAN+D3", "as_run": ["Our DFT code calculated the response to a field and the vibrations at Γ by perturbation theory in r²SCAN+D3, for the relaxed crystal."], "by_quantity": ["birefringence: r²SCAN+D3, of the electrons alone, at long wavelengths; in size", "refractive index: r²SCAN+D3, of the electrons alone, at long wavelengths"], "in_general": "Perturbation theory gives the electronic permittivity and, except in most magnets, the Born charges. Where it can't take the ground state's functional, another stands in. Harmonic vibrations give the ions' part. Against measurements, r²SCAN's electronic permittivity was typically 5% off (HSE06's 2%), at worst 31% high or 66% low, and the top frequency 3%. Across 120 crystals, r²SCAN's static permittivity was typically 4% off below 20, and 21% above. Our DFT code gives the electrons' response and force constants. A repeat uses VASP. Our own scripts take slopes where runs give only forces or Berry phases, impose symmetry and sum rules, find the modes, and apply Gonze and Lee's formulas."}, "notes": ["Our DFT code calculated the response to a field and the vibrations at Γ by perturbation theory in r²SCAN+D3, for the relaxed crystal."], "structure": {"cell": {"a": 6.393}, "sites": [["Ba", "4a", 0, 0, 0], ["S", "4b", 0.5, 0.5, 0.5]], "relaxed_in": "r²SCAN+D3", "starting_structure": "a measured one from the Crystallography Open Database"}, "values": {"electronic_permittivity": 4.41, "static_permittivity": 12.7, "refractive_index": 2.1, "birefringence": 0, "lowest_optical_vibration_at_Γ_in_cm⁻¹": 151, "highest_vibration_at_Γ_without_the_longitudinal_shift_in_cm⁻¹": 151, "highest_vibration_at_Γ_with_the_longitudinal_shift_in_cm⁻¹": 257}, "notes_on_the_results": {"notes": ["Electronic permittivity ε∞, with the ions held: 4.41. Well below the gap and above the vibrations, the mean gives a refractive index of 2.100.", "Born charges in e, as means over directions: Ba +2.56, S −2.56.", "Static permittivity, with the ions free and the cell held: 12.7. The ions' part comes from the vibration at 151 cm⁻¹, whose kinetic energy is 81% S and 19% Ba.", "Optical vibrations at Γ, without the longitudinal shift, in cm⁻¹: 151* (×3). Those marked * are infrared-active. With the field that a long polar wave brings, the highest frequency in any direction is 257 cm⁻¹."]}, "run_times": {"this_calculation": ["Our DFT code, r²SCAN+D3 DFPT Γ-point phonons, permittivity and Born charges with their ground state (2 atoms, 6×6×6 k-mesh, 6×6×6 k-mesh for the field's response in a reduced basis): 69 s on 4 vCPUs (Intel Xeon)."]}}